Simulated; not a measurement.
{"formula": "Cs2PtBr6", "space_group": "Fm-3m", "property": "Seebeck coefficient against doping and temperature", "of": {"carriers": "electrons"}, "method": {"name": "Boltzmann equation at a constant relaxation time, on HSE06's bands with spin–orbit coupling, as our own script fitted them to its levels and r²SCAN's", "program": "Our DFT code and BoltzTraP2 26.3.1", "known_error": "In our only tests with gaps over 1 eV in r²SCAN, on three oxides and TiCoSb, whose gaps reach 2.2 eV, it fell short of all 14 measured coefficients, typically by a third."}, "notes": ["BoltzTraP2 interpolated the bands from 58 k-points that symmetry leaves distinct, and misses further points near the edges by about 3 meV.", "Each mass is that of one parabolic band with as many electrons and the same conductivity or Seebeck coefficient.", "While one sign of carrier conducts, the coefficient depends on how the relaxation time changes with energy, and not on its length. The second set of values has scattering in proportion to the density of states, which in doped crystals missed measurements by more, nearly always falling short, and sometimes had the wrong sign.", "The highest power factor is sought among the dopings of 10¹⁷ to 10²¹ per cm³ that give the coefficient the carriers' own sign, and leave the Fermi level within 0.5 eV of the gap.", "Doping only moves the Fermi level in the static crystal's bands, which is crude at 10²¹ per cm³. Phonon drag and polarons are left out, and whether the crystal can be so doped or so heated isn't calculated.", "The remaining notes are on the crystal's structure and ground state.", "In our tests on compounds of Rh, Ir, Pd, Pt or Au with oxygen or a halogen, the gap in r²SCAN+rVV10 was typically 30 to 50% narrower than HSE06's, which may itself be too wide."], "caution": "Some of these results are doubtful; see the notes after them.", "values": {"net_doping_per_cm3": [1e+18, 1e+19, 1e+20, 1e+21], "seebeck_coefficient_microvolt_per_K": {"300 K": [-508, -312, -135, -34], "600 K": [-600, -402, -212, -64], "900 K": [-651, -453, -259, -87]}, "seebeck_coefficient_with_scattering_by_density_of_states_microvolt_per_K": {"300 K": [-454, -260, -94, -3], "600 K": [-543, -346, -158, -23], "900 K": [-594, -396, -203, -46]}, "conductivity_over_relaxation_time_1e18_per_ohm_m_s": {"300 K": [0.05, 0.5, 4.8, 35], "600 K": [0.045, 0.45, 4.4, 33], "900 K": [0.04, 0.4, 3.9, 30]}, "fermi_level_above_the_conduction_band_bottom_eV": {"300 K": [-0.09, -0.03, 0.06, 0.27], "600 K": [-0.23, -0.11, 0.02, 0.26], "900 K": [-0.4, -0.23, -0.03, 0.24]}, "conductivity_mass_in_electron_masses": {"300 K": [0.57, 0.57, 0.59, 0.8], "600 K": [0.62, 0.62, 0.64, 0.86], "900 K": [0.7, 0.7, 0.72, 0.94]}, "seebeck_mass_in_electron_masses": {"300 K": [1.1, 1.1, 1.1, 1.2], "600 K": [1.1, 1.1, 1.1, 1.1], "900 K": [1.1, 1.1, 1.1, 1.0]}, "highest_power_factor_over_relaxation_time_1e10_W_per_m_K2_s": {"300 K": 8.7, "600 K": 22, "900 K": 33}, "doping_at_that_power_factor_per_cm3": {"300 K": 1e+20, "600 K": 2e+20, "900 K": 3e+20}, "seebeck_coefficient_at_that_power_factor_microvolt_per_K": {"300 K": -133, "600 K": -147, "900 K": -165}, "gap_of_these_bands_eV": 2.2}, "structure": {"cell": {"a": 10.586}, "sites": [["Cs", "8c", 0.25, 0.25, 0.25], ["Pt", "4a", 0, 0, 0], ["Br", "24e", 0.2353, 0, 0]], "relaxed_in": "r²SCAN+rVV10", "starting_structure": "a calculated one from the Materials Project"}, "ground_state": {"method": "r²SCAN+rVV10", "program": "our DFT code", "energy_above_hull_meV_per_atom": 0, "magnetic_order": "none"}, "repeats": [{"of": "Boltzmann transport at a constant relaxation time", "report": ["VASP repeated HSE06, without spin–orbit coupling and on a coarser k-mesh, at 59 of the fit's k-points, chiefly those near the carriers' band edges. Its levels near the edges there differ from our DFT code's by up to 7 meV, and the fit was made again with those differences added. What the finer mesh and the coupling do to the bands is still our DFT code's, and is unchecked. The interpolation, the sums and what is assumed of the scattering are the same for both codes.", "The bands then have a gap of 2.20 eV.", "At the same dopings, the Seebeck coefficients in μV/K are −508, −313, −136 and −35 at 300 K; −600, −403, −212 and −64 at 600 K; −652, −454, −259 and −87 at 900 K.", "The doped conductivities over the relaxation time, in 10¹⁸/(Ω m s), are 0.05, 0.49, 4.8 and 35 at 300 K; 0.045, 0.45, 4.4 and 33 at 600 K; 0.04, 0.4, 3.9 and 30 at 900 K."], "run_times": {"this_calculation": ["Our DFT code, HSE06 single point with band energies, 10 runs (9 atoms, 2×2×2 k-mesh): from 6 s to 9 s (both of those: bands at 6 k-points) on 16 vCPUs (Intel Xeon), summing to 74 s.", "BoltzTraP2, band interpolation and Boltzmann transport (9 atoms, 14 bands, 58 irreducible k-points): 5 s on 4 vCPUs (Intel Xeon).", "BoltzTraP2, band interpolation and search for valleys (9 atoms, 14 bands, 58 irreducible k-points): 2 s on 4 vCPUs (Intel Xeon)."]}}], "notes_on_the_results": {"notes": ["The bands are r²SCAN's, corrected by a fit to HSE06's own levels at 59 k-points. Near the edges the fit misses a point that is left out of it by about 15 meV, on average.", "The bands have a gap of 2.20 eV, against a gap of 1.43 eV in r²SCAN with spin–orbit coupling.", "Within 0.3 eV of their bottom, the conduction bands have minima at X (3 valleys). Near the valence band's top the fit misses one of HSE06's own levels by 75 meV. Valleys with a barrier of under 15 meV between them count as one."]}, "run_times": {"this_property": ["Our DFT code, r²SCAN single point, 2 runs (9 atoms): 6 s (3×3×3 k-mesh) and 8 s (5×5×5 k-mesh) on 4 vCPUs (AMD EPYC).", "Our DFT code, r²SCAN single point with band energies, 2 runs (9 atoms, 3×3×3 k-mesh): 7 s (bands at 5 k-points) and 8 s (bands at 21 k-points) on 4 vCPUs (AMD EPYC).", "Our DFT code, r²SCAN+SOC single point with band energies, 4 runs (9 atoms, 3×3×3 k-mesh): from 11 s (bands at 3 k-points) to 15 s (bands at 4 k-points) on 4 vCPUs (Intel Xeon), summing to 52 s.", "Our DFT code, r²SCAN+SOC single point with band energies, 2 runs (9 atoms, 3×3×3 k-mesh): 13 s (bands at 53 k-points) and 13 s (bands at 16 k-points) on 16 vCPUs (Intel Xeon).", "Our DFT code, HSE06+SOC single point with band energies, 3 runs (9 atoms, 16 k-points, light settings): from 56 s (bands at 11 k-points) to 2.2 min (bands at 25 k-points) on 16 vCPUs (Intel Xeon), summing to 4.9 min.", "BoltzTraP2, band interpolation and Boltzmann transport (9 atoms, 14 bands, 58 irreducible k-points): 5 s on 4 vCPUs (Intel Xeon).", "BoltzTraP2, band interpolation and search for valleys (9 atoms, 14 bands, 58 irreducible k-points): 2 s on 4 vCPUs (Intel Xeon)."]}}